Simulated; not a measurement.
{"material": "amorphous Be₀.₇Sr₀.₃O₁ on GaN", "family": "amorphous insulators on GaN and silicon carbide", "design": {"channel": "GaN", "host": "Be", "guest": "Sr", "share": 0.3, "nitrogen": 0}, "what": "one periodic stack of amorphous Be₀.₇Sr₀.₃O₁ and GaN(0001), with two interfaces", "formula": "Be49Ga120Sr21H18N120O79", "method": "Quenched from the melt with the learned potential PET-MAD, and partly relaxed in r²SCAN with the channel's inner planes held. The barriers use this stack's line-up, HSE06 edges for the channel, and dielectric-dependent PBE0 edges for the vibrating glass. The channel is two mirrored halves, whose backs are capped with hydrogen and face each other across a gap.", "check_against_measurements": {"summary": "Barriers for holes were compared with 18 photoemission values from three groups, mostly of simple oxides on GaN. A change of insulator within one group's values was 0.63 eV off, against 1.03 eV for predicting no change, but among the metal oxides alone it was hardly better than predicting no change. Barriers for electrons failed the same check (1.6 eV off, no better than no change), and oxynitrides, the interface's own dipole and the other properties are unchecked.", "properties": {"barrier for holes": {"bar": "missed, with an error in a change of 0.63 eV, where 0.5 was allowed and predicting no change gives 1.03", "least_change_taken_as_resolved": "0.65 eV"}}, "failed": {"barrier for electrons": "an error in a change of 1.63 eV, against a bar of 0.50 and 1.60 for predicting no change"}}, "known_limit": "Against 12 measured cases on GaN and SiC, ten of this method's conduction edges were within about 0.8 eV, as often high as low. MgO's was about 3 eV too low, and that of an oxide of Al and Ti 1.5 eV too high. So a change in the barrier for electrons between insulators was no better than predicting none.", "caveats": ["By our own rule, a cell is partly crystallised if its cations' strongest Bragg peak is over half a perfect crystal's. Glassy ones have 0.15 to 0.4 of it, and some lie between.", "The hybrid's gaps of these glasses can miss those of real films by about 2 eV either way. Silica's is 9.9 eV against a measured 8.9 (Afanas'ev and Stesmans, 2000), and MgO's barriers on GaN are 2.3 eV for holes and 0.1 for electrons, against a measured 1.2 and 2.8 (Supardan and colleagues, 2019)."], "quench_ps": 14.4, "partly_crystallised": false, "strongest_bragg_peak_of_the_cations": 0.15, "barriers_ev": {"electrons": 2.192, "holes": 1.23}, "r2scan_gap_at_one_k_point_ev": 2.196, "largest_force_left_ev_angstrom": 0.032, "structure_from_learned_potential": {"lattice_angstrom": [[9.567, 5.524, 0.0], [-9.567, 5.524, 0.0], [0.0, 0.0, 47.411]], "sites_fractional": [["Ga", 0.005, 0.5074, 0.5903], ["Ga", 0.1767, 0.8394, 0.5918], ["Ga", 0.0007, 0.0028, 0.5918], ["Ga", 0.1729, 0.3322, 0.5912], ["Ga", 0.3324, 0.6693, 0.5962], ["Ga", 0.3339, 0.1625, 0.5922], ["Ga", 0.5098, 0.5059, 0.5914], ["Ga", 0.6715, 0.8327, 0.5917], ["Ga", 0.5008, 0.9999, 0.5896], ["Ga", 0.6678, 0.332, 0.5911], ["Ga", 0.844, 0.6685, 0.5941], ["Ga", 0.8301, 0.1601, 0.589], ["N", 0.173, 0.6709, 0.5776], ["N", 0.3376, 0.0018, 0.5764], ["N", 0.1689, 0.1646, 0.5776], ["N", 0.3396, 0.5054, 0.5803], ["N", 0.5023, 0.8308, 0.5796], ["N", 0.5003, 0.3339, 0.5789], ["N", 0.6774, 0.6696, 0.5783], ["N", 0.8343, 0.9971, 0.5768], ["N", 0.668, 0.1687, 0.577], ["N", 0.8346, 0.5005, 0.578], ["N", 0.0048, 0.8355, 0.5801], ["N", 0.0016, 0.3334, 0.5795], ["Ga", 0.1686, 0.6679, 0.5371], ["Ga", 0.3333, 0.0003, 0.5363], ["Ga", 0.1671, 0.166, 0.5369], ["Ga", 0.3345, 0.5019, 0.538], ["Ga", 0.4996, 0.8319, 0.5377], ["Ga", 0.4994, 0.3329, 0.5373], ["Ga", 0.6688, 0.6673, 0.5372], ["Ga", 0.8334, 0.9989, 0.5363], ["Ga", 0.6664, 0.1672, 0.5362], ["Ga", 0.8333, 0.5006, 0.537], ["Ga", 0.0004, 0.8332, 0.5378], ["Ga", 0.0005, 0.3337, 0.5373], ["N", 0.0, 0.5, 0.5235], ["N", 0.1667, 0.8333, 0.5235], ["N", 0.0, 0.0, 0.5235], ["N", 0.1667, 0.3333, 0.5235], ["N", 0.3333, 0.6667, 0.5235], ["N", 0.3333, 0.1667, 0.5235], ["N", 0.5, 0.5, 0.5235], ["N", 0.6667, 0.8333, 0.5235], ["N", 0.5, 0.0, 0.5235], ["N", 0.6667, 0.3333, 0.5235], ["N", 0.8333, 0.6667, 0.5235], ["N", 0.8333, 0.1667, 0.5235], ["Ga", 0.0, 0.5, 0.4822], ["Ga", 0.1667, 0.8333, 0.4822], ["Ga", 0.0, 0.0, 0.4822], ["Ga", 0.1667, 0.3333, 0.4822], ["Ga", 0.3333, 0.6667, 0.4822], ["Ga", 0.3333, 0.1667, 0.4822], ["Ga", 0.5, 0.5, 0.4822], ["Ga", 0.6667, 0.8333, 0.4822], ["Ga", 0.5, 0.0, 0.4822], ["Ga", 0.6667, 0.3333, 0.4822], ["Ga", 0.8333, 0.6667, 0.4822], ["Ga", 0.8333, 0.1667, 0.4822], ["N", 0.1667, 0.6667, 0.4687], ["N", 0.3333, 1.0, 0.4687], ["N", 0.1667, 0.1667, 0.4687], ["N", 0.3333, 0.5, 0.4687], ["N", 0.5, 0.8333, 0.4687], ["N", 0.5, 0.3333, 0.4687], ["N", 0.6667, 0.6667, 0.4687], ["N", 0.8333, 1.0, 0.4687], ["N", 0.6667, 0.1667, 0.4687], ["N", 0.8333, 0.5, 0.4687], ["N", 0.0, 0.8333, 0.4687], ["N", 1.0, 0.3333, 0.4687], ["Ga", 0.1667, 0.6667, 0.4275], ["Ga", 0.3333, 1.0, 0.4275], ["Ga", 0.1667, 0.1667, 0.4275], ["Ga", 0.3333, 0.5, 0.4275], ["Ga", 0.5, 0.8333, 0.4275], ["Ga", 0.5, 0.3333, 0.4275], ["Ga", 0.6667, 0.6667, 0.4275], ["Ga", 0.8333, 1.0, 0.4275], ["Ga", 0.6667, 0.1667, 0.4275], ["Ga", 0.8333, 0.5, 0.4275], ["Ga", 0.0, 0.8333, 0.4275], ["Ga", 1.0, 0.3333, 0.4275], ["N", 0.0, 0.5, 0.414], ["N", 0.1667, 0.8333, 0.414], ["N", 0.0, 0.0, 0.414], ["N", 0.1667, 0.3333, 0.414], ["N", 0.3333, 0.6667, 0.414], ["N", 0.3333, 0.1667, 0.414], ["N", 0.5, 0.5, 0.414], ["N", 0.6667, 0.8333, 0.414], ["N", 0.5, 0.0, 0.414], ["N", 0.6667, 0.3333, 0.414], ["N", 0.8333, 0.6667, 0.414], ["N", 0.8333, 0.1667, 0.414], ["Ga", 0.0, 0.5, 0.3727], ["Ga", 0.1667, 0.8333, 0.3727], ["Ga", 0.0, 0.0, 0.3727], ["Ga", 0.1667, 0.3333, 0.3727], ["Ga", 0.3333, 0.6667, 0.3727], ["Ga", 0.3333, 0.1667, 0.3727], ["Ga", 0.5, 0.5, 0.3727], ["Ga", 0.6667, 0.8333, 0.3727], ["Ga", 0.5, 0.0, 0.3727], ["Ga", 0.6667, 0.3333, 0.3727], ["Ga", 0.8333, 0.6667, 0.3727], ["Ga", 0.8333, 0.1667, 0.3727], ["N", 0.1667, 0.6667, 0.3592], ["N", 0.3333, 1.0, 0.3592], ["N", 0.1667, 0.1667, 0.3592], ["N", 0.3333, 0.5, 0.3592], ["N", 0.5, 0.8333, 0.3592], ["N", 0.5, 0.3333, 0.3592], ["N", 0.6667, 0.6667, 0.3592], ["N", 0.8333, 1.0, 0.3592], ["N", 0.6667, 0.1667, 0.3592], ["N", 0.8333, 0.5, 0.3592], ["N", 0.0, 0.8333, 0.3592], ["N", 1.0, 0.3333, 0.3592], ["H", 0.3333, 1.0, 0.3377], ["H", 0.1667, 0.1667, 0.3377], ["H", 0.3333, 0.5, 0.3377], ["H", 0.5, 0.8333, 0.3377], ["H", 0.6667, 0.6667, 0.3377], ["H", 0.6667, 0.1667, 0.3377], ["H", 0.8333, 0.5, 0.3377], ["H", 0.0, 0.8333, 0.3377], ["H", 1.0, 0.3333, 0.3377], ["Ga", 0.9997, 0.5076, 0.9985], ["Ga", 0.1678, 0.834, 0.0015], ["Ga", 0.0008, 0.0026, 0.0004], ["Ga", 0.1751, 0.3369, 0.0005], ["Ga", 0.3303, 0.6543, 0.0004], ["Ga", 0.3363, 0.1714, 0.0025], ["Ga", 0.5058, 0.5052, 0.9997], ["Ga", 0.6729, 0.8392, 0.9991], ["Ga", 0.4978, 0.9994, 0.0003], ["Ga", 0.6718, 0.3358, 0.9985], ["Ga", 0.8271, 0.6616, 0.0023], ["Ga", 0.8432, 0.1725, 0.9999], ["N", 0.1694, 0.6682, 0.0134], ["N", 0.3347, 0.0025, 0.0148], ["N", 0.1666, 0.1665, 0.0145], ["N", 0.339, 0.4971, 0.0153], ["N", 0.499, 0.8307, 0.0114], ["N", 0.5055, 0.3372, 0.0127], ["N", 0.6668, 0.6724, 0.0144], ["N", 0.837, 0.004, 0.0142], ["N", 0.6693, 0.1655, 0.0122], ["N", 0.8337, 0.4994, 0.0149], ["N", 0.9981, 0.8328, 0.0126], ["N", 0.0081, 0.3425, 0.0123], ["Ga", 0.1667, 0.6661, 0.0546], ["Ga", 0.3337, 0.0002, 0.0555], ["Ga", 0.1663, 0.1667, 0.0553], ["Ga", 0.3342, 0.4994, 0.0555], ["Ga", 0.5, 0.8327, 0.054], ["Ga", 0.5017, 0.3347, 0.0545], ["Ga", 0.6662, 0.6675, 0.0551], ["Ga", 0.8337, 0.0004, 0.0549], ["Ga", 0.6673, 0.1669, 0.0541], ["Ga", 0.8336, 0.4993, 0.0552], ["Ga", 0.9997, 0.8335, 0.0547], ["Ga", 0.0014, 0.3352, 0.0542], ["N", 0.0, 0.5, 0.0683], ["N", 0.1667, 0.8333, 0.0683], ["N", 0.0, 0.0, 0.0683], ["N", 0.1667, 0.3333, 0.0683], ["N", 0.3333, 0.6667, 0.0683], ["N", 0.3333, 0.1667, 0.0683], ["N", 0.5, 0.5, 0.0683], ["N", 0.6667, 0.8333, 0.0683], ["N", 0.5, 0.0, 0.0683], ["N", 0.6667, 0.3333, 0.0683], ["N", 0.8333, 0.6667, 0.0683], ["N", 0.8333, 0.1667, 0.0683], ["Ga", 0.0, 0.5, 0.1096], ["Ga", 0.1667, 0.8333, 0.1096], ["Ga", 0.0, 0.0, 0.1096], ["Ga", 0.1667, 0.3333, 0.1096], ["Ga", 0.3333, 0.6667, 0.1096], ["Ga", 0.3333, 0.1667, 0.1096], ["Ga", 0.5, 0.5, 0.1096], ["Ga", 0.6667, 0.8333, 0.1096], ["Ga", 0.5, 0.0, 0.1096], ["Ga", 0.6667, 0.3333, 0.1096], ["Ga", 0.8333, 0.6667, 0.1096], ["Ga", 0.8333, 0.1667, 0.1096], ["N", 0.1667, 0.6667, 0.1231], ["N", 0.3333, 1.0, 0.1231], ["N", 0.1667, 0.1667, 0.1231], ["N", 0.3333, 0.5, 0.1231], ["N", 0.5, 0.8333, 0.1231], ["N", 0.5, 0.3333, 0.1231], ["N", 0.6667, 0.6667, 0.1231], ["N", 0.8333, 1.0, 0.1231], ["N", 0.6667, 0.1667, 0.1231], ["N", 0.8333, 0.5, 0.1231], ["N", 0.0, 0.8333, 0.1231], ["N", 1.0, 0.3333, 0.1231], ["Ga", 0.1667, 0.6667, 0.1643], ["Ga", 0.3333, 1.0, 0.1643], ["Ga", 0.1667, 0.1667, 0.1643], ["Ga", 0.3333, 0.5, 0.1643], ["Ga", 0.5, 0.8333, 0.1643], ["Ga", 0.5, 0.3333, 0.1643], ["Ga", 0.6667, 0.6667, 0.1643], ["Ga", 0.8333, 1.0, 0.1643], ["Ga", 0.6667, 0.1667, 0.1643], ["Ga", 0.8333, 0.5, 0.1643], ["Ga", 0.0, 0.8333, 0.1643], ["Ga", 1.0, 0.3333, 0.1643], ["N", 0.0, 0.5, 0.1778], ["N", 0.1667, 0.8333, 0.1778], ["N", 0.0, 0.0, 0.1778], ["N", 0.1667, 0.3333, 0.1778], ["N", 0.3333, 0.6667, 0.1778], ["N", 0.3333, 0.1667, 0.1778], ["N", 0.5, 0.5, 0.1778], ["N", 0.6667, 0.8333, 0.1778], ["N", 0.5, 0.0, 0.1778], ["N", 0.6667, 0.3333, 0.1778], ["N", 0.8333, 0.6667, 0.1778], ["N", 0.8333, 0.1667, 0.1778], ["Ga", 0.0, 0.5, 0.2191], ["Ga", 0.1667, 0.8333, 0.2191], ["Ga", 0.0, 0.0, 0.2191], ["Ga", 0.1667, 0.3333, 0.2191], ["Ga", 0.3333, 0.6667, 0.2191], ["Ga", 0.3333, 0.1667, 0.2191], ["Ga", 0.5, 0.5, 0.2191], ["Ga", 0.6667, 0.8333, 0.2191], ["Ga", 0.5, 0.0, 0.2191], ["Ga", 0.6667, 0.3333, 0.2191], ["Ga", 0.8333, 0.6667, 0.2191], ["Ga", 0.8333, 0.1667, 0.2191], ["N", 0.1667, 0.6667, 0.2326], ["N", 0.3333, 1.0, 0.2326], ["N", 0.1667, 0.1667, 0.2326], ["N", 0.3333, 0.5, 0.2326], ["N", 0.5, 0.8333, 0.2326], ["N", 0.5, 0.3333, 0.2326], ["N", 0.6667, 0.6667, 0.2326], ["N", 0.8333, 1.0, 0.2326], ["N", 0.6667, 0.1667, 0.2326], ["N", 0.8333, 0.5, 0.2326], ["N", 0.0, 0.8333, 0.2326], ["N", 1.0, 0.3333, 0.2326], ["H", 0.3333, 1.0, 0.2541], ["H", 0.1667, 0.1667, 0.2541], ["H", 0.3333, 0.5, 0.2541], ["H", 0.5, 0.8333, 0.2541], ["H", 0.6667, 0.6667, 0.2541], ["H", 0.6667, 0.1667, 0.2541], ["H", 0.8333, 0.5, 0.2541], ["H", 0.0, 0.8333, 0.2541], ["H", 1.0, 0.3333, 0.2541], ["O", 0.7883, 0.1166, 0.6272], ["Be", 0.3544, 0.0098, 0.6409], ["Be", 0.7241, 0.8555, 0.9293], ["O", 0.1305, 0.972, 0.7724], ["Be", 0.4896, 0.612, 0.6988], ["Sr", 0.7531, 0.8539, 0.7162], ["O", 0.2007, 0.0215, 0.8707], ["O", 0.8777, 0.178, 0.802], ["Be", 0.6637, 0.4748, 0.8299], ["O", 0.1723, 0.3061, 0.6292], ["O", 0.8181, 0.5289, 0.9174], ["O", 0.6659, 0.1456, 0.7681], ["O", 0.3759, 0.4116, 0.7639], ["O", 0.5645, 0.5227, 0.8236], ["Be", 0.8328, 0.4553, 0.8255], ["Be", 0.0684, 0.7531, 0.7313], ["Sr", 0.3133, 0.7681, 0.9373], ["Sr", 0.6001, 0.9194, 0.861], ["Be", 0.6702, 0.1552, 0.7336], ["Sr", 0.0666, 0.3916, 0.9355], ["O", 0.6902, 0.828, 0.6312], ["O", 0.7415, 0.1923, 0.8512], ["Be", 0.7343, 0.073, 0.7866], ["O", 0.7006, 0.3484, 0.9605], ["O", 0.2744, 0.9919, 0.8177], ["O", 0.9919, 0.599, 0.7375], ["Sr", 0.3573, 0.2881, 0.8116], ["Sr", 0.3867, 0.3333, 0.6606], ["Be", 0.8697, 0.04, 0.9491], ["O", 0.5004, 0.0812, 0.7194], ["Be", 0.5216, 0.1366, 0.6868], ["O", 0.1788, 0.7934, 0.8966], ["O", 0.0178, 0.0365, 0.9599], ["Sr", 0.9302, 0.384, 0.7662], ["O", 0.0193, 0.2588, 0.8473], ["Sr", 0.9783, 0.5776, 0.8784], ["Sr", 0.6742, 0.1466, 0.9368], ["Be", 0.844, 0.3437, 0.7006], ["Be", 0.6571, 0.1177, 0.6395], ["Be", 0.3611, 0.4954, 0.9488], ["O", 0.9548, 0.4363, 0.8263], ["O", 0.0274, 0.5433, 0.6283], ["Be", 0.2371, 0.412, 0.7704], ["O", 0.925, 0.3336, 0.892], ["Be", 0.6051, 0.193, 0.8356], ["Be", 0.1753, 0.6977, 0.6419], ["O", 0.4223, 0.1431, 0.7771], ["Be", 0.3368, 0.5856, 0.8882], ["O", 0.9367, 0.2762, 0.698], ["O", 0.5286, 0.7383, 0.8259], ["O", 0.7901, 0.6275, 0.9642], ["O", 0.7525, 0.3226, 0.7265], ["O", 0.6762, 0.3489, 0.8191], ["Be", 0.276, 0.0258, 0.7866], ["O", 0.4352, 0.5523, 0.8676], ["Be", 0.6932, 0.5008, 0.634], ["Be", 0.6767, 0.416, 0.9077], ["O", 0.6516, 0.9073, 0.7832], ["O", 0.3218, 0.13, 0.6301], ["O", 0.4587, 0.0031, 0.9612], ["O", 0.5149, 0.5372, 0.9608], ["Sr", 0.9825, 0.3262, 0.6495], ["Sr", 0.1463, 0.2467, 0.7184], ["Be", 0.32, 0.0098, 0.9608], ["Be", 0.1182, 0.8806, 0.8829], ["O", 0.506, 0.0242, 0.6284], ["Sr", 0.1828, 0.5998, 0.7105], ["Be", 0.0486, 0.3657, 0.8706], ["Be", 0.5484, 0.1326, 0.7874], ["O", 0.232, 0.8423, 0.7262], ["O", 0.6177, 0.6707, 0.6784], ["O", 0.153, 0.4325, 0.7476], ["O", 0.8749, 0.1765, 0.9613], ["O", 0.1415, 0.165, 0.6734], ["Be", 0.52, 0.8299, 0.8027], ["Sr", 0.9791, 0.7974, 0.9369], ["O", 0.8094, 0.0, 0.9163], ["O", 0.4027, 0.7582, 0.8927], ["O", 0.5453, 0.0588, 0.8156], ["O", 0.9824, 0.5321, 0.9603], ["Sr", 0.4622, 0.8807, 0.7473], ["Sr", 0.5043, 0.8536, 0.6655], ["Be", 0.6416, 0.683, 0.6466], ["Be", 0.1317, 0.9643, 0.7394], ["Be", 0.779, 0.2645, 0.8794], ["O", 0.7248, 0.7408, 0.8597], ["Be", 0.1071, 0.1583, 0.643], ["O", 0.296, 0.5863, 0.9637], ["O", 0.7196, 0.8822, 0.9614], ["Be", 0.8869, 0.2612, 0.831], ["O", 0.839, 0.6328, 0.6349], ["Sr", 0.6936, 0.713, 0.7891], ["O", 0.5594, 0.3012, 0.6839], ["Be", 0.556, 0.6316, 0.8451], ["O", 0.313, 0.6809, 0.6348], ["O", 0.6581, 0.2718, 0.8956], ["O", 0.3015, 0.1376, 0.9632], ["O", 0.725, 0.054, 0.7227], ["O", 0.8091, 0.0033, 0.6751], ["Be", 0.6842, 0.3193, 0.6648], ["O", 0.2475, 0.0813, 0.7208], ["O", 0.9511, 0.805, 0.8855], ["Sr", 0.1041, 0.9229, 0.6719], ["O", 0.8216, 0.5803, 0.8391], ["O", 0.2131, 0.8544, 0.63], ["Be", 0.6634, 0.62, 0.9471], ["Sr", 0.2572, 0.5843, 0.8269], ["Be", 0.1774, 0.1651, 0.9586], ["O", 0.672, 0.3514, 0.6307], ["O", 0.6238, 0.6121, 0.7417], ["O", 0.3679, 0.0074, 0.6755], ["Be", 0.0499, 0.9671, 0.8012], ["O", 0.9208, 0.8419, 0.8174], ["Be", 0.4485, 0.4758, 0.8939], ["O", 0.3734, 0.8108, 0.7975], ["O", 0.3492, 0.4932, 0.9157], ["O", 0.9907, 0.8401, 0.7242], ["Be", 0.8255, 0.4972, 0.9504], ["O", 0.1822, 0.3749, 0.8009], ["O", 0.0946, 0.1137, 0.8131], ["Be", 0.8437, 0.7342, 0.8405], ["O", 0.4704, 0.1855, 0.8536], ["Sr", 0.4809, 0.2771, 0.7348], ["Be", 0.7866, 0.7416, 0.8889], ["O", 0.1885, 0.8633, 0.9627], ["O", 0.9789, 0.0213, 0.6305], ["Be", 0.054, 0.231, 0.8127], ["Be", 0.3202, 0.033, 0.8503], ["O", 0.0864, 0.6776, 0.6708], ["O", 0.711, 0.717, 0.9189], ["O", 0.5367, 0.4004, 0.8955], ["Be", 0.8217, 0.9865, 0.6429], ["O", 0.5695, 0.533, 0.6302], ["O", 0.6676, 0.1609, 0.6706], ["Be", 0.5276, 0.2697, 0.88], ["Be", 0.3282, 0.9952, 0.7113], ["Be", 0.9488, 0.5745, 0.6536], ["O", 0.4022, 0.4562, 0.7088], ["Sr", 0.9959, 0.032, 0.8584], ["Be", 0.3104, 0.813, 0.8796], ["O", 0.1735, 0.5142, 0.877], ["O", 0.4496, 0.7204, 0.7095], ["Sr", 0.7849, 0.5599, 0.7126], ["O", 0.3628, 0.8989, 0.8533], ["Be", 0.4634, 0.5093, 0.7398], ["Be", 0.8046, 0.1148, 0.6945], ["O", 0.2139, 0.3201, 0.9621], ["O", 0.843, 0.4385, 0.6744], ["Be", 0.3811, 0.9295, 0.8189]]}, "structure_after_r2scan": {"lattice_angstrom": [[9.567, 5.524, 0.0], [-9.567, 5.524, 0.0], [0.0, 0.0, 47.411]], "sites_fractional": [["Ga", 0.0001, 0.5048, 0.5902], ["Ga", 0.1721, 0.8375, 0.5917], ["Ga", 0.9955, 0.0005, 0.5918], ["Ga", 0.1684, 0.3303, 0.5909], ["Ga", 0.3271, 0.6673, 0.596], ["Ga", 0.3283, 0.1607, 0.5922], ["Ga", 0.5049, 0.5042, 0.5911], ["Ga", 0.6666, 0.831, 0.5916], ["Ga", 0.4964, 0.9985, 0.5899], ["Ga", 0.6626, 0.3307, 0.5913], ["Ga", 0.8392, 0.6664, 0.594], ["Ga", 0.8258, 0.1593, 0.5894], ["N", 0.1683, 0.6691, 0.5775], ["N", 0.3336, 0.0005, 0.5765], ["N", 0.1638, 0.1622, 0.5773], ["N", 0.3355, 0.5041, 0.58], ["N", 0.4978, 0.8296, 0.5795], ["N", 0.4956, 0.3323, 0.5788], ["N", 0.6735, 0.6684, 0.5783], ["N", 0.8296, 0.9962, 0.5769], ["N", 0.6637, 0.1674, 0.5772], ["N", 0.8298, 0.4986, 0.578], ["N", 0.0005, 0.8339, 0.58], ["N", 0.9974, 0.3317, 0.5792], ["Ga", 0.1682, 0.6678, 0.5371], ["Ga", 0.333, 0.0002, 0.5364], ["Ga", 0.1665, 0.1656, 0.5369], ["Ga", 0.334, 0.5018, 0.538], ["Ga", 0.499, 0.8319, 0.5378], ["Ga", 0.4988, 0.3327, 0.5374], ["Ga", 0.6685, 0.6673, 0.5372], ["Ga", 0.833, 0.999, 0.5364], ["Ga", 0.666, 0.1672, 0.5364], ["Ga", 0.8327, 0.5003, 0.5371], ["Ga", 0.9999, 0.833, 0.5379], ["Ga", 0.9998, 0.3334, 0.5374], ["N", 0.0, 0.5, 0.5235], ["N", 0.1667, 0.8333, 0.5235], ["N", 0.0, 0.0, 0.5235], ["N", 0.1667, 0.3333, 0.5235], ["N", 0.3333, 0.6667, 0.5235], ["N", 0.3333, 0.1667, 0.5235], ["N", 0.5, 0.5, 0.5235], ["N", 0.6667, 0.8333, 0.5235], ["N", 0.5, 0.0, 0.5235], ["N", 0.6667, 0.3333, 0.5235], ["N", 0.8333, 0.6667, 0.5235], ["N", 0.8333, 0.1667, 0.5235], ["Ga", 0.0, 0.5, 0.4822], ["Ga", 0.1667, 0.8333, 0.4822], ["Ga", 0.0, 0.0, 0.4822], ["Ga", 0.1667, 0.3333, 0.4822], ["Ga", 0.3333, 0.6667, 0.4822], ["Ga", 0.3333, 0.1667, 0.4822], ["Ga", 0.5, 0.5, 0.4822], ["Ga", 0.6667, 0.8333, 0.4822], ["Ga", 0.5, 0.0, 0.4822], ["Ga", 0.6667, 0.3333, 0.4822], ["Ga", 0.8333, 0.6667, 0.4822], ["Ga", 0.8333, 0.1667, 0.4822], ["N", 0.1667, 0.6667, 0.4687], ["N", 0.3333, 1.0, 0.4687], ["N", 0.1667, 0.1667, 0.4687], ["N", 0.3333, 0.5, 0.4687], ["N", 0.5, 0.8333, 0.4687], ["N", 0.5, 0.3333, 0.4687], ["N", 0.6667, 0.6667, 0.4687], ["N", 0.8333, 1.0, 0.4687], ["N", 0.6667, 0.1667, 0.4687], ["N", 0.8333, 0.5, 0.4687], ["N", 0.0, 0.8333, 0.4687], ["N", 1.0, 0.3333, 0.4687], ["Ga", 0.1667, 0.6667, 0.4275], ["Ga", 0.3333, 1.0, 0.4275], ["Ga", 0.1667, 0.1667, 0.4275], ["Ga", 0.3333, 0.5, 0.4275], ["Ga", 0.5, 0.8333, 0.4275], ["Ga", 0.5, 0.3333, 0.4275], ["Ga", 0.6667, 0.6667, 0.4275], ["Ga", 0.8333, 1.0, 0.4275], ["Ga", 0.6667, 0.1667, 0.4275], ["Ga", 0.8333, 0.5, 0.4275], ["Ga", 0.0, 0.8333, 0.4275], ["Ga", 1.0, 0.3333, 0.4275], ["N", 0.0, 0.5, 0.414], ["N", 0.1667, 0.8333, 0.414], ["N", 0.0, 0.0, 0.414], ["N", 0.1667, 0.3333, 0.414], ["N", 0.3333, 0.6667, 0.414], ["N", 0.3333, 0.1667, 0.414], ["N", 0.5, 0.5, 0.414], ["N", 0.6667, 0.8333, 0.414], ["N", 0.5, 0.0, 0.414], ["N", 0.6667, 0.3333, 0.414], ["N", 0.8333, 0.6667, 0.414], ["N", 0.8333, 0.1667, 0.414], ["Ga", 0.0, 0.5, 0.3727], ["Ga", 0.1667, 0.8333, 0.3727], ["Ga", 0.0, 0.0, 0.3727], ["Ga", 0.1667, 0.3333, 0.3727], ["Ga", 0.3333, 0.6667, 0.3727], ["Ga", 0.3333, 0.1667, 0.3727], ["Ga", 0.5, 0.5, 0.3727], ["Ga", 0.6667, 0.8333, 0.3727], ["Ga", 0.5, 0.0, 0.3727], ["Ga", 0.6667, 0.3333, 0.3727], ["Ga", 0.8333, 0.6667, 0.3727], ["Ga", 0.8333, 0.1667, 0.3727], ["N", 0.1667, 0.6667, 0.3592], ["N", 0.3333, 1.0, 0.3592], ["N", 0.1667, 0.1667, 0.3592], ["N", 0.3333, 0.5, 0.3592], ["N", 0.5, 0.8333, 0.3592], ["N", 0.5, 0.3333, 0.3592], ["N", 0.6667, 0.6667, 0.3592], ["N", 0.8333, 1.0, 0.3592], ["N", 0.6667, 0.1667, 0.3592], ["N", 0.8333, 0.5, 0.3592], ["N", 0.0, 0.8333, 0.3592], ["N", 1.0, 0.3333, 0.3592], ["H", 0.3333, 1.0, 0.3377], ["H", 0.1667, 0.1667, 0.3377], ["H", 0.3333, 0.5, 0.3377], ["H", 0.5, 0.8333, 0.3377], ["H", 0.6667, 0.6667, 0.3377], ["H", 0.6667, 0.1667, 0.3377], ["H", 0.8333, 0.5, 0.3377], ["H", 0.0, 0.8333, 0.3377], ["H", 1.0, 0.3333, 0.3377], ["Ga", 0.9978, 0.507, 0.9975], ["Ga", 0.166, 0.8337, 0.0014], ["Ga", 0.0, 0.0017, 0.0006], ["Ga", 0.1731, 0.336, 0.0005], ["Ga", 0.3295, 0.6536, 0.0003], ["Ga", 0.3358, 0.171, 0.0025], ["Ga", 0.5037, 0.5034, 0.9996], ["Ga", 0.6721, 0.8385, 0.9995], ["Ga", 0.4967, 0.9979, 0.9999], ["Ga", 0.6703, 0.3334, 0.9991], ["Ga", 0.8248, 0.6596, 0.002], ["Ga", 0.8427, 0.1712, 0.9998], ["N", 0.1678, 0.6674, 0.013], ["N", 0.3339, 0.0017, 0.0147], ["N", 0.1661, 0.166, 0.0146], ["N", 0.3376, 0.4959, 0.0153], ["N", 0.4981, 0.8299, 0.0116], ["N", 0.5047, 0.3365, 0.0129], ["N", 0.6651, 0.6706, 0.0143], ["N", 0.8369, 0.0035, 0.0144], ["N", 0.6684, 0.1633, 0.0123], ["N", 0.8333, 0.4986, 0.0147], ["N", 0.9961, 0.8313, 0.0127], ["N", 0.0068, 0.3425, 0.0122], ["Ga", 0.1662, 0.6658, 0.0543], ["Ga", 0.3337, 0.0002, 0.0554], ["Ga", 0.1662, 0.1668, 0.0553], ["Ga", 0.3341, 0.4992, 0.0554], ["Ga", 0.4998, 0.8327, 0.0539], ["Ga", 0.5015, 0.3347, 0.0545], ["Ga", 0.6659, 0.6673, 0.055], ["Ga", 0.8337, 0.0005, 0.055], ["Ga", 0.6671, 0.1663, 0.0541], ["Ga", 0.8338, 0.4994, 0.055], ["Ga", 0.9992, 0.8332, 0.0546], ["Ga", 0.0012, 0.3354, 0.054], ["N", 0.0, 0.5, 0.0683], ["N", 0.1667, 0.8333, 0.0683], ["N", 0.0, 0.0, 0.0683], ["N", 0.1667, 0.3333, 0.0683], ["N", 0.3333, 0.6667, 0.0683], ["N", 0.3333, 0.1667, 0.0683], ["N", 0.5, 0.5, 0.0683], ["N", 0.6667, 0.8333, 0.0683], ["N", 0.5, 0.0, 0.0683], ["N", 0.6667, 0.3333, 0.0683], ["N", 0.8333, 0.6667, 0.0683], ["N", 0.8333, 0.1667, 0.0683], ["Ga", 0.0, 0.5, 0.1096], ["Ga", 0.1667, 0.8333, 0.1096], ["Ga", 0.0, 0.0, 0.1096], ["Ga", 0.1667, 0.3333, 0.1096], ["Ga", 0.3333, 0.6667, 0.1096], ["Ga", 0.3333, 0.1667, 0.1096], ["Ga", 0.5, 0.5, 0.1096], ["Ga", 0.6667, 0.8333, 0.1096], ["Ga", 0.5, 0.0, 0.1096], ["Ga", 0.6667, 0.3333, 0.1096], ["Ga", 0.8333, 0.6667, 0.1096], ["Ga", 0.8333, 0.1667, 0.1096], ["N", 0.1667, 0.6667, 0.1231], ["N", 0.3333, 1.0, 0.1231], ["N", 0.1667, 0.1667, 0.1231], ["N", 0.3333, 0.5, 0.1231], ["N", 0.5, 0.8333, 0.1231], ["N", 0.5, 0.3333, 0.1231], ["N", 0.6667, 0.6667, 0.1231], ["N", 0.8333, 1.0, 0.1231], ["N", 0.6667, 0.1667, 0.1231], ["N", 0.8333, 0.5, 0.1231], ["N", 0.0, 0.8333, 0.1231], ["N", 1.0, 0.3333, 0.1231], ["Ga", 0.1667, 0.6667, 0.1643], ["Ga", 0.3333, 1.0, 0.1643], ["Ga", 0.1667, 0.1667, 0.1643], ["Ga", 0.3333, 0.5, 0.1643], ["Ga", 0.5, 0.8333, 0.1643], ["Ga", 0.5, 0.3333, 0.1643], ["Ga", 0.6667, 0.6667, 0.1643], ["Ga", 0.8333, 1.0, 0.1643], ["Ga", 0.6667, 0.1667, 0.1643], ["Ga", 0.8333, 0.5, 0.1643], ["Ga", 0.0, 0.8333, 0.1643], ["Ga", 1.0, 0.3333, 0.1643], ["N", 0.0, 0.5, 0.1778], ["N", 0.1667, 0.8333, 0.1778], ["N", 0.0, 0.0, 0.1778], ["N", 0.1667, 0.3333, 0.1778], ["N", 0.3333, 0.6667, 0.1778], ["N", 0.3333, 0.1667, 0.1778], ["N", 0.5, 0.5, 0.1778], ["N", 0.6667, 0.8333, 0.1778], ["N", 0.5, 0.0, 0.1778], ["N", 0.6667, 0.3333, 0.1778], ["N", 0.8333, 0.6667, 0.1778], ["N", 0.8333, 0.1667, 0.1778], ["Ga", 0.0, 0.5, 0.2191], ["Ga", 0.1667, 0.8333, 0.2191], ["Ga", 0.0, 0.0, 0.2191], ["Ga", 0.1667, 0.3333, 0.2191], ["Ga", 0.3333, 0.6667, 0.2191], ["Ga", 0.3333, 0.1667, 0.2191], ["Ga", 0.5, 0.5, 0.2191], ["Ga", 0.6667, 0.8333, 0.2191], ["Ga", 0.5, 0.0, 0.2191], ["Ga", 0.6667, 0.3333, 0.2191], ["Ga", 0.8333, 0.6667, 0.2191], ["Ga", 0.8333, 0.1667, 0.2191], ["N", 0.1667, 0.6667, 0.2326], ["N", 0.3333, 1.0, 0.2326], ["N", 0.1667, 0.1667, 0.2326], ["N", 0.3333, 0.5, 0.2326], ["N", 0.5, 0.8333, 0.2326], ["N", 0.5, 0.3333, 0.2326], ["N", 0.6667, 0.6667, 0.2326], ["N", 0.8333, 1.0, 0.2326], ["N", 0.6667, 0.1667, 0.2326], ["N", 0.8333, 0.5, 0.2326], ["N", 0.0, 0.8333, 0.2326], ["N", 1.0, 0.3333, 0.2326], ["H", 0.3333, 1.0, 0.2541], ["H", 0.1667, 0.1667, 0.2541], ["H", 0.3333, 0.5, 0.2541], ["H", 0.5, 0.8333, 0.2541], ["H", 0.6667, 0.6667, 0.2541], ["H", 0.6667, 0.1667, 0.2541], ["H", 0.8333, 0.5, 0.2541], ["H", 0.0, 0.8333, 0.2541], ["H", 1.0, 0.3333, 0.2541], ["O", 0.7824, 0.1191, 0.6277], ["Be", 0.3433, 0.0079, 0.641], ["Be", 0.7225, 0.8515, 0.9303], ["O", 0.1037, 0.9592, 0.7724], ["Be", 0.4671, 0.6094, 0.6991], ["Sr", 0.7317, 0.846, 0.7166], ["O", 0.1744, 0.0074, 0.8711], ["O", 0.8525, 0.1673, 0.8021], ["Be", 0.6349, 0.4589, 0.8291], ["O", 0.1653, 0.3019, 0.6286], ["O", 0.788, 0.5114, 0.9175], ["O", 0.6409, 0.1355, 0.7682], ["O", 0.3464, 0.3968, 0.7633], ["O", 0.5363, 0.5078, 0.8231], ["Be", 0.8031, 0.4383, 0.8261], ["Be", 0.0489, 0.7478, 0.7306], ["Sr", 0.3003, 0.762, 0.9369], ["Sr", 0.5703, 0.9057, 0.86], ["Be", 0.6509, 0.1482, 0.7337], ["Sr", 0.0628, 0.3868, 0.9337], ["O", 0.6793, 0.8266, 0.6311], ["O", 0.7125, 0.179, 0.8511], ["Be", 0.7085, 0.0623, 0.7868], ["O", 0.6959, 0.341, 0.9613], ["O", 0.2441, 0.9746, 0.8177], ["O", 0.972, 0.5939, 0.7372], ["Sr", 0.3267, 0.2741, 0.8114], ["Sr", 0.3739, 0.3351, 0.6612], ["Be", 0.8722, 0.0377, 0.9495], ["O", 0.4827, 0.0773, 0.7194], ["Be", 0.506, 0.135, 0.687], ["O", 0.1517, 0.7775, 0.8967], ["O", 0.0182, 0.0345, 0.9603], ["Sr", 0.907, 0.3775, 0.7667], ["O", 0.9892, 0.2421, 0.8478], ["Sr", 0.9485, 0.5594, 0.8788], ["Sr", 0.6773, 0.1459, 0.9365], ["Be", 0.8267, 0.3367, 0.7004], ["Be", 0.6483, 0.1155, 0.64], ["Be", 0.3535, 0.4898, 0.9491], ["O", 0.9271, 0.4222, 0.8278], ["O", 0.0186, 0.5375, 0.6281], ["Be", 0.209, 0.399, 0.7707], ["O", 0.8907, 0.3101, 0.8934], ["Be", 0.5763, 0.1786, 0.8354], ["Be", 0.1654, 0.6926, 0.6418], ["O", 0.3948, 0.1285, 0.7774], ["Be", 0.3094, 0.5673, 0.8883], ["O", 0.9193, 0.2691, 0.6981], ["O", 0.4999, 0.7227, 0.8261], ["O", 0.7859, 0.6231, 0.964], ["O", 0.7352, 0.3153, 0.7265], ["O", 0.6478, 0.3331, 0.8179], ["Be", 0.2485, 0.0109, 0.7867], ["O", 0.4031, 0.5309, 0.8671], ["Be", 0.6847, 0.5009, 0.6342], ["Be", 0.6465, 0.3966, 0.9081], ["O", 0.6252, 0.8958, 0.7838], ["O", 0.3089, 0.1265, 0.63], ["O", 0.456, 0.9994, 0.9609], ["O", 0.5082, 0.5288, 0.9606], ["Sr", 0.9816, 0.3253, 0.6507], ["Sr", 0.1236, 0.2362, 0.7186], ["Be", 0.3185, 0.009, 0.9608], ["Be", 0.0916, 0.8633, 0.882], ["O", 0.4976, 0.0229, 0.6285], ["Sr", 0.1649, 0.5926, 0.7116], ["Be", 0.0153, 0.3442, 0.8718], ["Be", 0.5235, 0.1224, 0.7878], ["O", 0.213, 0.8373, 0.7259], ["O", 0.5929, 0.6664, 0.678], ["O", 0.1253, 0.4202, 0.748], ["O", 0.8758, 0.174, 0.9614], ["O", 0.1284, 0.1639, 0.6732], ["Be", 0.4912, 0.8143, 0.8028], ["Sr", 0.973, 0.7955, 0.9361], ["O", 0.8174, 0.9935, 0.917], ["O", 0.3723, 0.7379, 0.8913], ["O", 0.5168, 0.044, 0.8157], ["O", 0.9763, 0.5278, 0.959], ["Sr", 0.4407, 0.8769, 0.7478], ["Sr", 0.4895, 0.8525, 0.6664], ["Be", 0.6221, 0.6809, 0.6465], ["Be", 0.1117, 0.9577, 0.7394], ["Be", 0.7476, 0.2465, 0.8796], ["O", 0.6951, 0.7238, 0.8603], ["Be", 0.0999, 0.1536, 0.6425], ["O", 0.295, 0.5866, 0.9637], ["O", 0.7191, 0.8821, 0.962], ["Be", 0.8599, 0.2478, 0.8313], ["O", 0.8329, 0.6294, 0.6346], ["Sr", 0.6675, 0.7008, 0.7892], ["O", 0.5457, 0.3003, 0.6842], ["Be", 0.5268, 0.6147, 0.845], ["O", 0.3042, 0.6758, 0.6346], ["O", 0.6266, 0.2518, 0.8959], ["O", 0.3024, 0.1386, 0.9633], ["O", 0.7058, 0.0468, 0.7227], ["O", 0.7926, 0.9967, 0.6753], ["Be", 0.6699, 0.3163, 0.6647], ["O", 0.2294, 0.0755, 0.721], ["O", 0.9252, 0.7851, 0.8841], ["Sr", 0.0899, 0.9166, 0.672], ["O", 0.79, 0.5613, 0.8398], ["O", 0.205, 0.8502, 0.6299], ["Be", 0.6561, 0.61, 0.9467], ["Sr", 0.2268, 0.5682, 0.8277], ["Be", 0.1768, 0.1641, 0.959], ["O", 0.6594, 0.3502, 0.6307], ["O", 0.5972, 0.5969, 0.7414], ["O", 0.3537, 0.0056, 0.6754], ["Be", 0.0234, 0.9515, 0.8019], ["O", 0.8942, 0.8257, 0.8182], ["Be", 0.4222, 0.4594, 0.8936], ["O", 0.3444, 0.795, 0.7978], ["O", 0.331, 0.4833, 0.9161], ["O", 0.9723, 0.8352, 0.723], ["Be", 0.8142, 0.49, 0.9502], ["O", 0.1541, 0.3608, 0.8012], ["O", 0.0649, 0.0981, 0.8135], ["Be", 0.8162, 0.7172, 0.8414], ["O", 0.4425, 0.1717, 0.8533], ["Sr", 0.4615, 0.2699, 0.736], ["Be", 0.7622, 0.727, 0.889], ["O", 0.1839, 0.8643, 0.9626], ["O", 0.9692, 0.0165, 0.6305], ["Be", 0.0245, 0.2152, 0.8128], ["Be", 0.2922, 0.0184, 0.8503], ["O", 0.076, 0.6711, 0.6705], ["O", 0.6973, 0.7097, 0.9196], ["O", 0.5077, 0.3826, 0.8957], ["Be", 0.8109, 0.983, 0.6432], ["O", 0.5614, 0.5332, 0.63], ["O", 0.6524, 0.1581, 0.6709], ["Be", 0.4976, 0.2517, 0.8802], ["Be", 0.3112, 0.9914, 0.7114], ["Be", 0.9377, 0.5692, 0.6533], ["O", 0.3735, 0.4535, 0.7083], ["Sr", 0.9673, 0.0161, 0.859], ["Be", 0.2811, 0.7959, 0.8794], ["O", 0.1419, 0.4907, 0.8795], ["O", 0.4323, 0.7201, 0.7104], ["Sr", 0.7651, 0.5511, 0.7125], ["O", 0.3344, 0.8847, 0.8535], ["Be", 0.4354, 0.4982, 0.7395], ["Be", 0.7892, 0.1087, 0.6949], ["O", 0.2099, 0.3181, 0.9623], ["O", 0.8292, 0.4343, 0.6743], ["Be", 0.3519, 0.9138, 0.8188]]}, "definitions": "The barrier for holes is the channel's valence edge less the insulator's, and that for electrons is the insulator's conduction edge less the channel's. By our own rule, the glass's valence edge passes over one filled level for every 20 anions, which in oxides usually puts it 0.2 to 0.7 eV under the highest, and with nitrogen can put it further. Its conduction edge passes over up to as many empty levels that are spread over fewer than ten atoms.", "run_times": ["r²SCAN and HSE06 on the channel's crystal (4 atoms): 11 s on 16 vCPUs (Intel Xeon).", "melt, quench and vibrations of the glass with PET-MAD, 6 runs (132 atoms): 1,200 to 2,584 s each on 4 vCPUs (AMD EPYC, Intel Xeon).", "r²SCAN relaxation of the glass in the DFT code, 6 runs (132 atoms): 157 to 358 s each on 16 vCPUs (AMD EPYC, Intel Xeon).", "levels of the glass in the DFT code, once with HSE06 and twice with dielectric-dependent PBE0, 6 runs (132 atoms): 187 to 289 s each on 16 vCPUs (AMD EPYC, Intel Xeon).", "melt and quench of the insulator on the channel with PET-MAD, 10 runs (317 atoms): 749 to 1,668 s each on 16 vCPUs (AMD EPYC, Intel Xeon).", "r²SCAN relaxation of the stack in the DFT code, 10 runs (407 atoms): 476 to 1,625 s each on 16 vCPUs (AMD EPYC, Intel Xeon)."]}